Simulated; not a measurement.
{"what": "Modifying a surface, as before an etch: added Br, on bare InP(110)", "coverage": "16 Br atoms in the cell, which is 10.9 per nm², or 8/3 for each (1×1) cell of the unreconstructed face", "series": "The coverage changes, through 2, 4, 6, 8, 12, 16, 18 and 24 in the cell.", "method": "Plane-wave PAW DFT in our DFT code, with a smooth cutoff centred on 570 eV, a Γ-centred 3×3 mesh, a dipole correction, and Gaussian smearing of 0.02 eV, extrapolated to zero. Slabs and gases were relaxed in r²SCAN+rVV10. RPBE, rev-vdW-DF2 and HSE06 are single points on the r²SCAN+rVV10 structures and lattice, and of those only rev-vdW-DF2 has dispersion. The cell keeps the untreated lattice, so a modified layer can be strained. Energies have no zero-point, thermal or spin–orbit terms, and none is a barrier. Each slab's energy had a search for lower electronic states, spin-polarised ones included (a lighter one in HSE06). Each gas is the lowest of a few shapes, in each functional's own lowest spin, which needn't be the measured ground state.", "starting_surface": "In₃₀P₃₀, over 147.0 Å². The slab was cut from the bulk crystal, with 5 atomic layers and a bare, relaxed back. The lowest 2 are held.", "search": "Basin hopping with short anneals, on the learned potentials PET-MAD-XS and PET-MAD-S (1.6), which have no spin, tried 14,180 structures, with the added atoms on the surface, in its bonds and beneath it. From the lowest, 200 more were tried on another learned potential. In at least one round the lowest there didn't count, as part of its layer had come off or stood too high. The lowest structures on like materials, at a neighbouring coverage (after a further search) and with other added elements were also tried here, first on a learned potential. The surface's own atoms could move, but none was added or lost. A structure didn't count if a molecule had come off, if two like added atoms had bonded, if one lay among the held atoms, or if it stood over 6 Å above the starting top. As that limit had refused lower structures here, a last search of 5,135 more, and then on the other potential, allowed 9 Å. DFT calculated 27 of them and relaxed 17, with PET-MAD-S choosing the optimiser's steps. The lowest in this cell needn't be the real surface's form, nor one that it can reach.", "known_errors": "This kind's check against measurements passed for structures, and missed for energies and levels. In r²SCAN+rVV10, 25 bond lengths of adatoms on metals, Si and Ge were off by a mean 1.3% (0.03 Å), and the commonest site was right in all 30 layers, though for I on Ni(100) the lowest structure was a rebuilt one, and not the measured overlayer. It overbound H, O, Cl and I on metals by a mean 12% of the bond to the free atom (0.41 eV in 14 cases, against a mark of 8%), and by 28% in the four with a halogen. On those 14, rev-vdW-DF2 erred by 12% and RPBE by 5%. They take the lowest calculated coverage, which can be below the measured one. In r²SCAN+rVV10, eight changes of a work function, ionisation energy or electron affinity were off by a mean 38% (0.51 eV, against a mark of 25%), and 11 of 12 measured signs were right. The largest error was 87% (2.6 eV), for O on diamond, where the search found a rebuilt layer that the real surface needn't have. No binding energy was checked on a semiconductor. Against nine measured enthalpies of reactions among main-group gases, the bare electronic energies were off by a mean 2% (0.16 eV) in r²SCAN+rVV10, 8% in RPBE, 5% in rev-vdW-DF2 and 2% in HSE06. Against four of tungsten's fluorides, which also lack spin–orbit coupling, r²SCAN+rVV10 overbound by a mean 7% (0.9 eV). Removal energies haven't been checked against measurements, and aren't etch rates. They can jump by several eV between coverages, with how well the hole heals. Of about 1,600 whose remaining atoms another calculation also reached, a fifth were over 10% lower with the rest in its lowest known form. RPBE's removal energies can be far below the others'. In one test each on Si, TiN and HfO₂, relaxing the slabs in RPBE at its own volume raised them by 1, 5 and 19% (up to 0.65 eV), which closed under a fifth of that difference. A second search, twice as hard and from another seed, ended over 0.05 eV a cell above or below the first in 3 of 78 plain overlayers, and in 33 of 76 rebuilt layers. Those 33 differed by a median 3% of the mean reaction energy (0.04 eV), and four by over 10%. On the same structures and one k-point, VASP differed from our DFT code by a mean 0.7% in both 173 reaction energies (0.01 eV) and 100 removal energies (0.03 eV). Lower structures can still have been missed. A rebuilt layer's shift of levels depends on the structure that its search ended in, which all the methods share. In 76 such layers a second search moved it by a mean 22% (0.24 eV) in r²SCAN+rVV10, and by up to 2 eV, with a change of sign. It moved 78 plain overlayers' shifts by a mean 4%, and seven of those by 0.05 to 0.5 eV.", "lowest_structure_in_r²SCAN+rVV10": "Back bonds broken in the cell: 15. Added atoms that lie beneath a neighbour: 6. Atoms other than H, N, O, S and halogens that lie over 1.2 Å from the starting places that they best match: 3 In (up to 7.1 Å; 3 lifted by over 1.5 Å, and at most 6.2) and 4 P (up to 6.2 Å; 1 lifted by over 1.5 Å, and at most 2.1). New bonds among the surface's own atoms: 7 P–P.", "reaction_energies_eV (negative is downhill)": [{"reaction": "1/2 Br₂(g) → Br(surface)", "mean_from_the_starting_surface": {"r²SCAN+rVV10": -1.51, "RPBE": -1.08, "rev-vdW-DF2": -1.35, "HSE06": -1.28}, "methods_on_its_sign": "they agree", "mean_from_12_to_16_in_the_cell": {"r²SCAN+rVV10": -1.17, "RPBE": -0.85, "rev-vdW-DF2": -1.06, "HSE06": -0.98}}, {"reaction": "Br(g) → Br(surface)", "mean_from_the_starting_surface": {"r²SCAN+rVV10": -2.67, "RPBE": -2.2, "rev-vdW-DF2": -2.59, "HSE06": -2.41}, "methods_on_its_sign": "they agree"}, {"reaction": "HBr(g) → Br(surface) + 1/2 H₂(g)", "mean_from_the_starting_surface": {"r²SCAN+rVV10": -0.98, "RPBE": -0.61, "rev-vdW-DF2": -0.91, "HSE06": -0.73}, "methods_on_its_sign": "they agree"}], "taking_off_an_atom": {"about": "The energy to take one atom of the surface into the gas, alone or with ligands from within 5 Å. PET-MAD-S ranked up to 12 unlike atoms that have enough within that reach, mostly with only their own and the nearest others, and DFT relaxed what the easiest of those left behind. That had no further search, so each value is an upper bound on its reaction's energy in this cell. A lone atom was taken from a modified site. Bonds and moves are net changes, since a like atom can drop into the hole. Only these products were tried.", "from_this_surface": [{"leaves_as": "InBr₂(g)", "its_unpaired_electrons_in_r²SCAN+rVV10": 1, "energy_eV": {"r²SCAN+rVV10": 2.79, "RPBE": 1.42, "rev-vdW-DF2": 2.34, "HSE06": 2.22}, "methods_on_the_sign": "they agree", "bonds_cut": {"In–Br": 5}, "net_bonds_gained_by_the_rest": {"In–P": -1}, "its_ligands": "It had 2 of its 2 ligands, but by the net change it left 1 of those behind, and took 1 from other atoms. For this product no atom was tried with its neighbours' ligands, which could cost less.", "atoms_tried": 1, "largest_move_of_the_rest_Å": 2.53}, {"leaves_as": "InBr₃(g)", "its_unpaired_electrons_in_r²SCAN+rVV10": 0, "energy_eV": {"r²SCAN+rVV10": 1.31, "RPBE": 0.01, "rev-vdW-DF2": 1.06, "HSE06": 0.53}, "methods_on_the_sign": "too near zero to tell", "bonds_cut": {"In–Br": 4}, "its_ligands": "It had 3 of its 3 ligands, but by the net change it left 1 of those behind, and took 1 from other atoms.", "atoms_tried": 3, "largest_move_of_the_rest_Å": 3.49}, {"leaves_as": "PBr₃(g)", "its_unpaired_electrons_in_r²SCAN+rVV10": 0, "energy_eV": {"r²SCAN+rVV10": 2.04, "RPBE": 0.23, "rev-vdW-DF2": 1.38, "HSE06": 1.21}, "methods_on_the_sign": "they agree", "bonds_cut": {"P–P": 2, "In–P": 1, "In–Br": 3}, "net_bonds_gained_by_the_rest": {"P–P": 1, "In–P": 1}, "its_ligands": "It had 1 of its 3 ligands, and took 2 from other atoms.", "atoms_tried": 1, "largest_move_of_the_rest_Å": 0.9, "with_the_rest_in_its_lowest_known_form": {"about": "Another calculation reached a lower structure of the remaining atoms, by taking PBr₃ off the surface with added Br (16 in the cell), in another structure of that surface. Getting there from this one may take several hops, which weren't calculated.", "energy_eV": {"r²SCAN+rVV10": 1.81, "RPBE": 0.92, "rev-vdW-DF2": 1.48, "HSE06": 1.38}}}], "from_the_starting_surface": [{"leaves_as": "In(g)", "its_unpaired_electrons_in_r²SCAN+rVV10": 1, "energy_eV": {"r²SCAN+rVV10": 5.54, "RPBE": 4.17, "rev-vdW-DF2": 4.62, "HSE06": 5.3}, "methods_on_the_sign": "they agree", "bonds_cut": {"In–P": 3}, "net_bonds_gained_by_the_rest": {"P–P": 2, "In–P": -2}, "atoms_tried": 2, "largest_move_of_the_rest_Å": 1.55, "with_the_rest_in_its_lowest_known_form": {"about": "Another calculation reached a lower structure of the remaining atoms, by taking InO off the surface with added O (1 in the cell). Getting there from this one may take several hops, which weren't calculated.", "energy_eV": {"r²SCAN+rVV10": 5.02, "RPBE": 3.9, "rev-vdW-DF2": 4.41, "HSE06": 4.75}}}]}, "the_modified_layer": {"about": "All in r²SCAN+rVV10, as means over each group. For the surface's own atoms, two numbers are the values before and after the modification. Bonds are judged by distance. A back bond joins two of the starting surface's atoms, other than H and terminal groups, and counts as broken once it's 25% longer or another atom has gone into it. ICOHP (more negative for a stronger covalent bond, and not a bond energy) and the bond order ICOBI come from our DFT code's own, still provisional projection, and compare only between bonds of the same elements. Bader's charges are left out where their basins are in doubt. Löwdin's depend on the projection, and show only trends.", "added_atoms": [{"atoms": "5 Br, bonded to 2 In, with at least one of those over 0.6 Å above it", "height_over_those_Å": 0.11, "Bader_charge_e": -0.51, "Löwdin_charge_e": -0.15, "Br–In": {"length_Å": 2.699, "range_Å": [2.54, 2.94], "ICOHP_eV": -3.41, "ICOBI": 0.54}}, {"atoms": "5 Br, bonded to 1 In", "height_over_those_Å": 1.58, "Bader_charge_e": -0.5, "Löwdin_charge_e": -0.24, "Br–In": {"length_Å": 2.478, "range_Å": [2.45, 2.51], "ICOHP_eV": -5.44, "ICOBI": 0.9}}, {"atoms": "4 Br, bonded to 2 In", "height_over_those_Å": 1.09, "Bader_charge_e": -0.52, "Löwdin_charge_e": -0.13, "Br–In": {"length_Å": 2.688, "range_Å": [2.61, 2.79], "ICOHP_eV": -3.51, "ICOBI": 0.56}}, {"atoms": "1 Br, bonded to 1 In, with at least one of those over 0.6 Å above it", "height_over_those_Å": -1.95, "Bader_charge_e": -0.52, "Löwdin_charge_e": -0.26, "Br–In": {"length_Å": 2.478, "ICOHP_eV": -5.25, "ICOBI": 0.85}}, {"atoms": "1 Br, bonded to 1 P", "height_over_those_Å": 1.55, "Bader_charge_e": -0.3, "Löwdin_charge_e": -0.06, "Br–P": {"length_Å": 2.214, "ICOHP_eV": -5.59, "ICOBI": 0.9}}], "lowest_and_highest_added_atom_over_the_starting_top_Å": [-0.36, 7.86], "mean_distance_to_the_nearest_like_added_atom_Å": {"Br": 3.81}, "the_surface's_atoms": [{"atoms": "5 In, bonded to 1 Br of the added atoms", "rise_Å": -0.13, "Bader_charge_e": [0.92, 1.02], "change_of_Löwdin_charge_e": 0.06, "back_bonds_an_atom": {"before": 3.8, "kept": 3.0, "broken": 0.8}, "kept_back_bonds": {"to": "P", "length_Å": [2.553, 2.541], "ICOHP_eV": [-4.46, -4.55], "ICOBI": [0.782, 0.805]}}, {"atoms": "1 In, bonded to 2 Br of the added atoms", "rise_Å": 0.42, "Bader_charge_e": [0.87, 1.2], "change_of_Löwdin_charge_e": 0.07, "back_bonds_an_atom": {"before": 3.0, "kept": 2.0, "broken": 1.0}, "kept_back_bonds": {"to": "P", "length_Å": [2.514, 2.554], "ICOHP_eV": [-4.81, -4.41], "ICOBI": [0.883, 0.774]}}, {"atoms": "1 In, bonded to 3 Br of the added atoms", "rise_Å": 0.41, "Bader_charge_e": [0.87, 1.29], "change_of_Löwdin_charge_e": 0.11, "back_bonds_an_atom": {"before": 3.0, "kept": 1.0, "broken": 2.0}, "kept_back_bonds": {"to": "P", "length_Å": [2.518, 2.507], "ICOHP_eV": [-4.55, -4.74], "ICOBI": [0.799, 0.829]}}, {"atoms": "1 lifted In, bonded to 4 Br of the added atoms", "rise_Å": 4.26, "Bader_charge_e": [0.87, 1.43], "change_of_Löwdin_charge_e": 0.16, "back_bonds_an_atom": {"before": 3.0, "kept": 1.0, "broken": 2.0}, "kept_back_bonds": {"to": "P", "length_Å": [2.509, 2.745], "ICOHP_eV": [-5.07, -2.99], "ICOBI": [0.967, 0.467]}}, {"atoms": "2 lifted In, bonded to 5 Br of the added atoms", "rise_Å": 5.05, "Bader_charge_e": [0.87, 1.47], "change_of_Löwdin_charge_e": 0.22, "back_bonds_an_atom": {"before": 3.0, "kept": 0.0, "broken": 3.0}}, {"atoms": "1 lifted P, bonded to 1 Br of the added atoms", "rise_Å": 2.08, "Bader_charge_e": [-0.82, 0.17], "change_of_Löwdin_charge_e": 0.69, "back_bonds_an_atom": {"before": 3.0, "kept": 1.0, "broken": 2.0, "new": {"P": 2.0}}, "kept_back_bonds": {"to": "In", "length_Å": [2.509, 2.745], "ICOHP_eV": [-5.07, -2.99], "ICOBI": [0.967, 0.467]}}], "broken_back_bonds_in_the_cell": 15}, "levels_eV": {"about": "The edges are the highest filled and lowest empty levels on the mesh, from the vacuum over the top face. The whole slab's are often states of its untreated back, so the upper half's take only levels with a third or more of their weight above about the starting slab's middle, and can jump by 1 eV or more as a level crosses that share. They are a thin slab's, which may be surface states, and aren't the bulk's ionisation energy or electron affinity.", "edges": {"r²SCAN+rVV10": {"before": {"whole_slab": [-5.41, -4.01], "upper_half": [-5.41, -4.01]}, "after": {"whole_slab": [-6.43, -4.9], "upper_half": [-6.58, -4.9]}}, "HSE06": {"before": {"whole_slab": [-5.6, -3.83], "upper_half": [-5.6, -3.83]}, "after": {"whole_slab": [-6.69, -4.77], "upper_half": [-6.87, -4.77]}}}, "rise_of_the_vacuum_level_over_the_held_atoms'_potential": {"r²SCAN+rVV10": 0.95, "RPBE": 0.97, "rev-vdW-DF2": 0.93, "HSE06": 1.02}}, "other_structures": {"others_that_r²SCAN+rVV10_relaxed_to_within_0.01_to_0.2_eV_a_cell": 1, "some_with_other_sites_or_bonds (which needn't be the next lowest)": [{"r²SCAN+rVV10_energy_above_this_one_eV_a_cell": 0.17, "added_atoms": "6 Br bonded to 2 In; 5 Br bonded to 1 In; 2 Br bonded to 1 In, with at least one of those over 0.6 Å above it; 2 Br bonded to 2 In, with at least one of those over 0.6 Å above it; 1 Br bonded to 1 P. Broken bonds of the surface's own: 16. New ones: 8."}, {"r²SCAN+rVV10_energy_above_this_one_eV_a_cell": 0.79, "added_atoms": "6 Br bonded to 2 In; 4 Br bonded to 1 In; 3 Br bonded to 1 P; 2 Br bonded to 2 In, with at least one of those over 0.6 Å above it; 1 Br bonded to 1 In, with at least one of those over 0.6 Å above it. Broken bonds of the surface's own: 13. New ones: 5."}, {"r²SCAN+rVV10_energy_above_this_one_eV_a_cell": 0.98, "added_atoms": "5 Br bonded to 1 P; 5 Br bonded to 2 In; 4 Br bonded to 1 In; 1 Br bonded to 1 In, with at least one of those over 0.6 Å above it; 1 Br bonded to 2 In, with at least one of those over 0.6 Å above it. Broken bonds of the surface's own: 13. New ones: 5."}]}, "structure": {"about": "Relaxed in r²SCAN+rVV10, in Cartesian Å, and without its 36 deepest atoms.", "cell": [[12.486, 0.0, 0.0], [0.0, 11.772, 0.0], [0.0, 0.0, 28.0]], "added": ["Br 8.96 0.38 18.64", "Br 12.00 10.97 16.49", "Br 6.57 11.76 15.59", "Br 8.98 8.95 15.52", "Br 2.37 1.33 14.93", "Br 5.41 7.66 14.62", "Br 9.88 1.37 14.50", "Br 0.19 4.52 14.41", "Br 7.72 4.86 12.80", "Br 4.18 10.55 12.71", "Br 12.48 10.52 12.58", "Br 8.06 10.32 12.07", "Br 2.19 7.62 10.65", "Br 6.24 1.63 10.57", "Br 10.30 7.35 10.50", "Br 6.14 7.37 10.42"], "others": ["In 9.24 11.36 16.34", "In 0.02 0.65 14.38", "In 6.67 9.68 14.02", "P 0.09 2.94 12.86", "P 1.86 3.43 11.57", "P 11.00 3.64 11.49", "P 10.29 1.71 10.69", "In 4.11 0.10 10.55", "In 8.22 5.72 10.54", "P 0.25 4.72 10.51", "P 2.00 1.56 10.39", "In 12.30 0.24 10.32", "P 8.35 10.56 8.73", "P 4.09 4.60 8.72", "P 4.20 10.36 8.51", "P 12.46 10.27 8.50", "In 2.12 8.86 8.46", "P 8.30 4.37 8.43", "P 0.03 4.15 8.42", "In 10.32 2.78 8.39", "In 6.40 9.03 8.33", "In 10.23 9.00 8.29", "In 6.06 3.12 8.28", "In 2.29 2.93 8.20"]}, "beyond_DFT": {"method": "The RPA is exact exchange and the random-phase approximation's correlation on PBEsol's orbitals, in our DFT code, as single points without spin on the r²SCAN+rVV10 structures, and rSE adds renormalised single excitations. The slabs have one shifted k-point, or 2×2 where that needed a large correction, and 10 Å or more of vacuum, and the response a cutoff of 200 eV, with our DFT code's own corrections for the mesh and that cutoff. A 2×2 mesh moved three such energies by at most 2%, and six with large corrections by 1 to 22% (about 0.02 eV at most). 400 eV moved three on Si(100) by about 1%. These values haven't been checked against measurements.", "k_mesh": "1×1", "reaction": "1/2 Br₂(g) → Br(surface)", "mean_from_the_starting_surface_eV": {"RPA": -1.34, "RPA+rSE": -1.44}}, "run_times": ["r²SCAN+rVV10 relaxation of the starting surface in our DFT code, with other functionals' single points (60 atoms): 1,436 s on 16 vCPUs (AMD EPYC 9755).", "r²SCAN+rVV10 relaxations of a gas in our DFT code, with other functionals' single points, 8 runs (1 to 4 atoms): 29 to 1,096 s each on 8 vCPUs (AMD EPYC).", "relaxations with the treatment undone, on the learned potential PET-MAD-S (1.6): 24 s on 16 vCPUs (AMD EPYC 9755).", "r²SCAN+rVV10 relaxations of the surfaces that products leave behind, in our DFT code, with other functionals' single points (59 atoms): 3,367 s on 16 vCPUs (AMD EPYC).", "HSE06 single points in our DFT code, from r²SCAN+rVV10's states (59 atoms): 3,872 s on 32 vCPUs (AMD EPYC 9755).", "basin hopping on the learned potentials PET-MAD-XS and PET-MAD-S (1.6), 6 runs (76 atoms): 1,078 to 2,605 s each on 16 vCPUs (AMD EPYC, Intel Xeon).", "random changes to structures, with no calculation, 3 runs: 3 to 5 s each on 4 vCPUs (Intel Xeon).", "relaxations with a learned potential, and not DFT, 8 runs (76 atoms): 1 to 30 s each on one shared H100.", "r²SCAN+rVV10 relaxations of a coverage's candidates in our DFT code, with other functionals' single points, 5 runs (76 atoms): 1,540 to 3,622 s each on 16 vCPUs (AMD EPYC, AMD EPYC 9755).", "r²SCAN+rVV10 relaxations of the surfaces that products leave behind, in our DFT code, with other functionals' single points (73 atoms): 9,268 s on 32 vCPUs (AMD EPYC 9755).", "HSE06 single points in our DFT code, from r²SCAN+rVV10's states (76 atoms): 151 s on one H100.", "the RPA on PBEsol's orbitals, in our DFT code, 3 runs (2 to 76 atoms): 18 to 104 s each on one H100."]}